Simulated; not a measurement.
{"formula": "Ca2Cu17", "space_group": "R-3m", "property": "optical response and colour of a metal", "method": {"name": "r²SCAN", "program": "dft", "known_error": "In our tests on 21 metals, its reflectance near 633 nm missed the measured one by 4 percentage points in the median, but by 19 to 28 in copper, TiN and AuAl₂, and in an earlier test by 38 in VN."}, "notes": ["The spectrum is that of independent particles, without local fields or spin–orbit coupling. The free electrons' damping isn't calculated, but taken as 0.1 eV. The transitions between bands are smeared by 0.1 eV, and their lifetimes, which would smooth peaks and dips, are left out.", "A reflectance is a flat surface's at normal incidence, and the colour is that of its mirror reflection in daylight. They and ε are means over polarisations. The film is free-standing and has that mean ε, and the sunlight is AM1.5G. The sphere is far smaller than the wavelength, and a value for a range is a mean over photon energy.", "r²SCAN puts the filled d bands of Cu too high, so any transitions from them begin too low, in a true metal by some tenths of an eV.", "The lowest plasmon is taken as the first energy at which ε₁ rises through zero with an ε₂ under 2, or under 5 if that zero is sharp. The strongest peak of energy loss can lie far higher."], "values": {"unscreened_plasma_energy_of_free_electrons_eV": 5.37, "least_unscreened_plasma_energy_over_polarisations_eV": 5.08, "polarisation_of_plasmon_and_onset": "along c", "lowest_plasmon_eV": 7.78, "interband_onset_eV": null, "reflectance_percent": {"450 nm": 57, "550 nm": 59, "633 nm": 68, "650 nm": 71}, "permittivity_at_633_nm": {"ε1": -9.5, "ε2": 8.8}, "interband_ε2": {"0.5 eV": 91, "0.75 eV": 47, "1 eV": 38, "1.25 eV": 16, "1.5 eV": 9.2, "2 eV": 8.7, "3 eV": 9.2, "5 eV": 4.3}, "plasmonic_quality_−ε1/ε2_at_633_nm": 1.1, "colour_CIELAB": {"L*": 82, "a*": 5, "b*": 3, "C*": 6}, "sunlight_absorbed_by_an_opaque_piece_percent": 24, "daylight_through_a_10_nm_film_percent": 37, "width_of_hyperbolic_range_eV": 0.0, "absorption_of_a_small_sphere_in_water_um2_per_um3": {"400 to 700 nm": 23, "700 to 1350 nm": 2.2}, "mean_interband_ε2_from_800_to_2500_nm": 35}, "structure": {"cell": {"a": 8.489, "c": 12.345}, "sites": [["Ca", "6c", 0, 0, 0.3425], ["Cu", "6c", 0, 0, 0.097], ["Cu", "9d", 0.5, 0, 0.5], ["Cu", "18f", 0.2933, 0, 0], ["Cu", "18h", 0.1646, 0.8354, 0.1782]], "relaxed_in": "r²SCAN", "starting_structure": "a calculated one from the Alexandria database"}, "ground_state": {"method": "r²SCAN", "program": "dft", "energy_above_hull_meV_per_atom": 12, "magnetic_order": "none"}, "notes_on_the_results": {"notes": ["The free electrons' plasma energy is 5.37 eV (5.1 across c and 5.9 along c). The plasmon is given for light polarised along c, where the crystal conducts best. With the transitions between bands, the lowest plasmon lies at 7.78 eV, where that polarisation's ε₁ rises through zero and ε₂, with the free electrons' part, is 1.6. By axis, the lowest plasmons are: 7.77 eV across c and 7.78 eV along c.", "Up to 8 eV, the mean ε₂ of the transitions between bands has a local peak of 11 at 2.6 eV. For light polarised along c, the ε₂ of the transitions between bands is already over 1 at 0.3 eV, the lowest energy that is looked at, so no onset is given. A clear window, in which it stays under 1 just above the plasmon, is looked for only where the plasmon lies under 5 eV.", "The absorption of a small sphere of it in water has no strong, clear peak between 0.5 and 5 eV, but rises to 109 μm² per μm³ by 5 eV. The sphere's plasmon needs ε₁ near −3.5 and a small ε₂."]}, "run_times": {"this_property": ["r²SCAN single point with independent-particle optics (19 atoms, 256 k-points, 263 bands, k·p interpolation between the k-points): 6.8 min on 4 vCPUs (Intel Xeon)."]}}